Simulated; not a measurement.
{"formula": "Ca2Ni3CuGa4", "space_group": "P-4m2", "property": "Bader charges", "method": {"name": "r²SCAN, with Bader's analysis of the density", "program": "our DFT code", "known_error": "In our tests on over 100 crystals, our DFT code's and VASP's mean charges of an element differed by 0.01 e in the median, and by about 0.3 e at most, in perchlorates, where our DFT code's match a calculation with all the electrons."}, "notes": ["Sites are numbered by element in the order of the structure's list, and are given only where an element's atoms differ by 0.05 e or more.", "A Bader charge is not an oxidation state: in a salt it's usually smaller, and in an alloy it also counts how the atoms share the space.", "Our own script averages the atoms' charges, and gives any maximum of the density on a bond between two like atoms of a non-metal or metalloid to those atoms.", "Electrons between the atoms, as in an electride, count as an atom's unless the density has a maximum there."], "values": {"mean_charges_e": {"Ca": 1.41, "Ni": -0.66, "Cu": -0.4, "Ga": -0.11}, "charges_of_unlike_sites_e": {"Ni1": -0.53, "Ni2": -0.73, "Ga1": -0.03, "Ga2": -0.03, "Ga3": -0.18}, "mean_basin_volumes_Å3": {"Ca": 13.4, "Ni": 17.5, "Cu": 16.3, "Ga": 17.8}}, "structure": {"cell": {"a": 4.216, "c": 9.389}, "sites": [["Ca", "2g", 0, 0.5, 0.2455], ["Ni", "1a", 0, 0, 0], ["Ni", "2g", 0, 0.5, 0.6249], ["Cu", "1b", 0.5, 0.5, 0], ["Ga", "1c", 0.5, 0.5, 0.5], ["Ga", "1d", 0, 0, 0.5], ["Ga", "2g", 0, 0.5, 0.8755]], "relaxed_in": "r²SCAN", "starting_structure": "a calculated one from the Alexandria database"}, "ground_state": {"method": "r²SCAN", "program": "our DFT code", "energy_above_hull_meV_per_atom": 51, "magnetic_order": "none"}, "run_times": {"this_property": ["Our DFT code, r²SCAN single point with Bader charges (10 atoms, 576 k-points): 62 s on 4 vCPUs (AMD EPYC)."]}}